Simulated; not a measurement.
{"series": "Selective deposition: Hf(NMe₂)₄ [tetrakis(dimethylamido)hafnium], after BuSH [butanethiol], on two surfaces. The first is bare W(110), and the second is each member in turn", "what_changes": "the second surface", "about": "These values are gathered from the members' own records, and the series may have further members that aren't given here. A pair of members is compared in the methods that have both. The methods disagree on it if two put it in opposite orders, each by more than any stated margin, and it's otherwise too close to tell if one is within that margin. Signs are counted likewise. A percentage is null where the mean size is within the margin. Agreement between methods doesn't show that they're right.", "quantities": [{"quantity": "the inhibitor's binding energy on the first clean surface less that on the second, in eV, which is negative where the first binds it more strongly", "methods_and_checks": ["Plane-wave PAW DFT, on periodic slabs. Learned potentials quenched any glass and proposed the poses and paths, and r²SCAN+rVV10 refined the lowest, so it gives the structures, bond lengths and charges. The other functionals' energies are single points on those structures, with hybrids only where the slab has a gap. A lower pose or path may exist, and only a few sorts of first reaction were searched. This method's transition states missed our check against measurements: r²SCAN+rVV10 put 18 of 19, mostly of small molecules on silicon and metals, lower against the gas than experiments do, and was off by 0.38 eV on average (76% of their mean size, or 3.7 decades in a rate at 250 °C), and rev-vdW-DF2 by 0.30 eV (59%). A second check judged r²SCAN+rVV10's mean errors by pass marks that we fixed beforehand. Its measurements are mostly of small molecules, and its desorptions mostly of weakly bound ones, near 200 K. The 55 free-energy barriers to desorption from metals were 22% off, mostly too high, which passes, but is no better than guessing one value for all (rev-vdW-DF2 was 30% off, mostly too low, and misses). Without Au and Ag r²SCAN+rVV10's error is 32%, which would miss. The 31 on bare oxides and graphite were 18% off, which passes (rev-vdW-DF2 was 29% off, and misses). The 20 prefactors of desorption were 1.5 decades off, mostly too high, which only just passes, but is no better than guessing one value for all. The 16 free-energy barriers to a first reaction on metals were 26% off, mostly too low, which misses (rev-vdW-DF2 was 26% off, mostly too low, and misses). The 14 free-energy barriers to a layer's decomposition on metals were 51% off, mostly too high, which misses, and is no better than guessing one value for all (rev-vdW-DF2 was 50% off, and misses). The worst was four times too high, in a perfect layer that left its fragments no free site, and 3 more layers gave no value. The 10 chances that a precursor reacts at a collision were 4.2 decades off, too high in 8, which misses, and is no better than guessing one value for all (rev-vdW-DF2 was 4.0 decades off, too high in 8, and misses). About half of those references are our estimates from the dose that saturates a face, whereas the calculation is for its best site. The 12 chances that H₂ or CH₄ reacts at a collision with a metal were 1.6 decades off, too high in 12, which passes (rev-vdW-DF2 was 1.0 decades off, too high in 10, and passes). The 43 full layers' densities were 27% off, which misses. On metals the outcome was right for 42 of 43 molecules that react on heating, and 18 of 27 that leave whole, which misses. Another 5 of its slowest cases hadn't ended. No rate was checked for a precursor of Mo, Ru or Hf, on a native oxide, or for any precursor on a layer. These are calculated steps on ideal slabs, and no forecast of whether or where a film grows, even where the methods agree. A rule that we built on such steps called 22 of 50 published cases of selective deposition rightly (44%), where always saying “no selectivity” gets 25."], "members": [{"member": "4H-SiC(0001), with one H on each top Si atom", "r²SCAN+rVV10": -1.79, "rev-vdW-DF2": -1.5, "optB88-vdW": -1.32}, {"member": "4H-SiC(0001), with one OH on each top Si atom", "r²SCAN+rVV10": -1.63, "rev-vdW-DF2": -1.41, "optB88-vdW": -1.19}, {"member": "AlN(0001), with NH₂ on three in four of the top Al atoms and NH₃ on the rest", "r²SCAN+rVV10": -1.62, "rev-vdW-DF2": -1.39, "optB88-vdW": -1.17}, {"member": "GaN(0001), with OH on three in four of the top Ga atoms and H₂O on the rest", "r²SCAN+rVV10": -1.51, "rev-vdW-DF2": -1.28, "optB88-vdW": -1.08}, {"member": "aminated monoclinic HfO₂(001), with 3.8 bridging NH₂ and 3.8 bridging OH per nm²", "r²SCAN+rVV10": -1.31, "rev-vdW-DF2": -1.17}, {"member": "amorphous HfO₂ with 6.7 F per nm²", "note": "Its binding on fluorinated HfO₂ has these doubts. The face has rearranged under the bound molecule, in that 1 of its Hf–F bonds parted. The binding includes that, and no barrier to it was searched for.", "r²SCAN+rVV10": -0.76, "rev-vdW-DF2": -0.69, "optB88-vdW": -0.43}, {"member": "amorphous HfO₂ with 6.7 OH per nm²", "r²SCAN+rVV10": -1.06, "rev-vdW-DF2": -0.92, "optB88-vdW": -0.66}, {"member": "amorphous InGaZnO₄ with 6.9 OH per nm²", "r²SCAN+rVV10": -1.16, "rev-vdW-DF2": -1.03, "optB88-vdW": -0.79}, {"member": "amorphous Si₂N₂O with 1.7 NH₂, 3.4 OH and 3.4 NH per nm²", "r²SCAN+rVV10": -1.43, "rev-vdW-DF2": -1.19, "optB88-vdW": -0.97}, {"member": "amorphous Si₃N₄ with 4.3 F and 4.3 NH per nm²", "r²SCAN+rVV10": -1.46, "rev-vdW-DF2": -1.22, "optB88-vdW": -0.99}, {"member": "amorphous Si₃N₄ with 4.3 NH₂ and 4.3 NH per nm²", "r²SCAN+rVV10": -1.39, "rev-vdW-DF2": -1.16}, {"member": "amorphous Ta₂O₅ with 4.7 OH per nm²", "r²SCAN+rVV10": -0.9, "rev-vdW-DF2": -0.73, "optB88-vdW": -0.42}, {"member": "amorphous TiO₂ with 4.1 OH per nm²", "r²SCAN+rVV10": -1.05, "rev-vdW-DF2": -0.88, "optB88-vdW": -0.6}, {"member": "bare amorphous HfO₂", "r²SCAN+rVV10": -0.46, "rev-vdW-DF2": -0.39, "optB88-vdW": -0.17}, {"member": "chlorinated monoclinic HfO₂(-111), with 2.3 terminal Cl and 6.9 bridging Cl per nm²", "r²SCAN+rVV10": -1.63, "rev-vdW-DF2": -1.39, "optB88-vdW": -1.18}, {"member": "dried amorphous SiO₂, with strained, exposed Si and 1.4 free OH per nm²", "rev-vdW-DF2": -0.74, "optB88-vdW": -0.48}, {"member": "hydroxylated hexagonal La₂O₃(0001), with 10.0 OH per nm²", "note": "Its binding on La₂O₃ has these doubts. The face has rearranged under the bound molecule, in that 1 of its La–O bonds parted. The binding includes that, and no barrier to it was searched for.", "r²SCAN+rVV10": -1.34, "rev-vdW-DF2": -1.18, "optB88-vdW": -0.97}, {"member": "hydroxylated monoclinic HfO₂(-111), with 2.3 terminal OH and 2.3 bridging OH per nm²", "r²SCAN+rVV10": -0.91, "rev-vdW-DF2": -0.8, "optB88-vdW": -0.57}, {"member": "hydroxylated monoclinic ZrO₂(-111), with 4.5 bridging OH per nm²", "note": "Its binding on ZrO₂ has these doubts. The face has rearranged under the bound molecule, in that 1 of its Zr–O bonds parted. The binding includes that, and no barrier to it was searched for.", "r²SCAN+rVV10": -1.02, "rev-vdW-DF2": -0.86, "optB88-vdW": -0.65}, {"member": "hydroxylated rutile SnO₂(110), with 4.7 terminal OH and 4.7 bridging OH per nm²", "r²SCAN+rVV10": -1.49, "rev-vdW-DF2": -1.27, "optB88-vdW": -1.03}, {"member": "hydroxylated wurtzite ZnO(0001), with 5.6 bridging OH per nm²", "note": "Its binding on ZnO has these doubts. The face has rearranged under the bound molecule, in that 4 of its Zn–O bonds parted. The binding includes that, and no barrier to it was searched for.", "r²SCAN+rVV10": -1.21, "rev-vdW-DF2": -1.23, "optB88-vdW": -0.97}, {"member": "methylated amorphous SiO₂ (a model of SiOCH), with 2.8 Si–CH₃ and 1.4 OH per nm²", "r²SCAN+rVV10": -1.41, "rev-vdW-DF2": -1.12, "optB88-vdW": -0.86}, {"member": "β-Si₃N₄(0001) with 6.0 Cl and 6.0 NH per nm²", "r²SCAN+rVV10": -1.79, "rev-vdW-DF2": -1.52, "optB88-vdW": -1.34}, {"member": "β-Si₃N₄(0001) with 6.0 OH and 6.0 NH per nm²", "r²SCAN+rVV10": -1.54, "rev-vdW-DF2": -1.33, "optB88-vdW": -1.11}, {"member": "β-Si₃N₄(0001) with 6.0 Si–H and 6.0 NH per nm²", "r²SCAN+rVV10": -1.61, "rev-vdW-DF2": -1.34, "optB88-vdW": -1.15}]}]}